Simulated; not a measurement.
{"formula": "Rb2UPuS4", "space_group": "P2/m", "property": "electric field gradients and quadrupole couplings", "method": {"name": "r²SCAN+rVV10", "program": "dft", "known_error": "In our tests on 74 crystals, none a known magnet or with a U, 83 quadrupole couplings lay typically 10% from the measured ones, but small ones can be far off, and in four salts with nearly degenerate d orbitals Fe's Mössbauer splittings were mostly 1.6 to 3 times too large."}, "notes": ["The gradients are for atoms at rest. Vzz is the tensor's principal value of largest size. A coupling is the size of eQVzz/h, for the isotope's tabulated quadrupole moment Q (Stone, IAEA, INDC(NDS)-0833, 2021). A site's number counts its element's sites in the structure's order.", "Spin–orbit coupling is left out, which can move the gradients at and beside U and Pu. In our tests it moved some heavy elements' by next to nothing, and Bi's in Bi₂Se₃ by over half.", "The gradients are those of the magnetic state, whose order, uneven filling of the orbitals or slight distortion can give a site a gradient or an asymmetry that the structure's symmetry forbids. Where it makes a site's atoms differ, the largest is given. An NQR line leaves out the hyperfine field of that order, which would split it.", "The remaining notes are on the crystal's structure and ground state.", "A partly filled 5f shell has several states in r²SCAN, and a calculation can end in one that is up to 0.1 eV per atom above the lowest, with another gap and another ranking of the magnetic orders.", "The ground state's moments on uranium and plutonium are the spins alone, without the orbital moments that spin–orbit coupling brings. The real moments on uranium and plutonium, and their order, may be quite different, or they may vanish.", "r²SCAN puts the filled 5f levels of uranium and plutonium too high and the empty ones too low, which can close a gap, and then makes its magnetic order unreliable.", "r²SCAN+rVV10 can give a metal moments that are too large, or that the real one lacks, and can choose the wrong order."], "caution": "The crystal's structure or ground state is in some doubt; see the notes after the results.", "values": {"sites": {"Rb1": {"Vzz_1e21_V_per_m2": -5.99, "asymmetry": 0.1, "Vzz_axis": "at 46° to its shortest bond (to S)", "isotope": "87Rb", "quadrupole_coupling_size_MHz": 19.3, "highest_NQR_line_MHz": 9.69}, "Rb2": {"Vzz_1e21_V_per_m2": -5.82, "asymmetry": 0.01, "Vzz_axis": "at 47° to its shortest bond (to S)", "isotope": "87Rb", "quadrupole_coupling_size_MHz": 18.8, "highest_NQR_line_MHz": 9.4}, "U": {"Vzz_1e21_V_per_m2": null}, "Pu": {"Vzz_1e21_V_per_m2": null}, "S1": {"Vzz_1e21_V_per_m2": null}, "S2": {"Vzz_1e21_V_per_m2": null}}}, "structure": {"cell": {"a": 7.173, "b": 4.159, "c": 7.988, "beta": 107.37}, "sites": [["Rb", "1a", 0, 0, 0], ["Rb", "1e", 0.5, 0.5, 0], ["U", "1f", 0, 0.5, 0.5], ["Pu", "1g", 0.5, 0, 0.5], ["S", "2m", 0.2319, 0, 0.6982], ["S", "2n", 0.2658, 0.5, 0.3034]], "relaxed_in": "r²SCAN+rVV10", "starting_structure": "a calculated one from the Alexandria database"}, "ground_state": {"method": "r²SCAN+rVV10", "program": "dft", "energy_above_hull_meV_per_atom": 1, "magnetic_order": "ferromagnetic", "kind_of_order_is_decided_in_this_method": false}, "notes_on_the_results": {"notes": ["In 10²¹ V/m², Vzz comes out as +12.7 (asymmetry 0.38) at U and +8.34 (asymmetry 0.37) at Pu. That isn't given as a value, since the f shell may be partly filled, and this calculation can't be relied on for which of its orbitals are filled.", "In 10²¹ V/m², Vzz comes out as −0.47 (asymmetry 0.46) at S1 and −0.73 (asymmetry 0.28) at S2. That isn't given as a value, since it changes much with the k-points.", "The remaining notes are on the crystal's structure and ground state.", "The magnetic order is undecided, since the lowest states are too close to rank with confidence.", "The magnetic order is in doubt, since the runs that ranked the orders may have filled the orbitals differently."]}, "run_times": {"this_property": ["r²SCAN+rVV10 single point with electric field gradients, with its SCF unconverged (8 atoms, 1,728 k-points, spin-polarised): 17 min on 16 vCPUs (Intel Xeon).", "r²SCAN+rVV10 single point with electric field gradients (8 atoms, 1,728 k-points, spin-polarised): 14 min on 32 vCPUs (Intel Xeon).", "r²SCAN+rVV10 single point with electric field gradients (8 atoms, 840 k-points, spin-polarised): 18 min on 16 vCPUs (Intel Xeon).", "Together these used 17 vCPU-hours."]}}